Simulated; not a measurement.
{"material": "amorphous Si₇₃Mg₂₇ oxynitride with 23% N", "family": "silicate glasses and oxynitrides", "design": {"base": "Si", "second": "Mg", "second_percent": 27, "third": null, "third_percent": 0, "fourth": null, "fourth_percent": 0, "nitrogen": 23}, "nominal_atomic_percent": {"Mg": 10.58, "N": 13.99, "O": 46.82, "Si": 28.61}, "method": "One cell of this glass, which learned potentials quenched from the melt and DFT then relaxed. One cell's values scatter about the glass's. Springs kept the hot anions from pairing. So fast a quench leaves more disorder than a real glass has, and the composition may really crystallise or unmix. VASP then calculated the cells in r²SCAN+rVV10 at one k-point, without spin. A cell counts as relaxed if no force is over 0.15 eV/Å. A learned potential proposes how the ions follow a strain or a field, and directions in which it slides are pinned. That can leave one cell's modulus a fifth too high. The moduli are Voigt's averages, an upper bound. Neighbours are counted within 1.32 times the cation's usual distance to its three nearest anions, and their means are over the cations. The mean bond length averages each kind of bond's median. The formation energy is from the elements' crystals and molecules, whose runs had their own cutoff and k-meshes, with no correction. The electrons' responses are plain r²SCAN's. The spectrum is of independent electrons on a finer mesh, with the empty bands raised by HSE06's shift. Tauc's line is fitted where α is 30,000 to 200,000 per cm, and no gap is given where it ends well below the cells' lowest transitions. The index is at 633 nm, from ε∞ in a finite field, with that spectrum's dispersion.", "check_against_measurements": {"summary": "Against measurements on dense films and bulk glasses of oxides and oxynitrides, this method's mean error, and its root-mean-square error in a change, were: density 1% low and 5% (45 cases); Young's modulus 18% low and 21% (29 cases); index 1% high and 3% (34 cases); dielectric constant κ 3% low and 37% (76 cases); Tauc gap 13% low and 23% (31 cases, and 1 with no value). Over amorphous materials of all sorts, they were 1% high and 2% for 50 bond lengths, and 1% high and 13% for 53 coordination numbers. No formation energy or thermal conductivity was compared.", "properties": {"density": {"bar": "met", "least_change_taken_as_resolved": "12%"}, "Young's modulus": {"bar": "missed, with an error in a change of 21% (23% among films), against a bar of 11% and 64% for predicting no change", "least_change_taken_as_resolved": "26%"}, "refractive index": {"bar": "missed, with an error in a change of 4.1% among films, against a bar of 3.5% and 19% for predicting no change", "least_change_taken_as_resolved": "7%"}, "dielectric constant κ": {"bar": "missed, with an error in a change of 37% (45% among films), against a bar of 15% and 90% for predicting no change", "least_change_taken_as_resolved": "45%"}, "Tauc gap": {"bar": "missed, with an error in a change of 23%, against a bar of 9% and 39% for predicting no change", "least_change_taken_as_resolved": "26%"}, "mean bond length": {"bar": "missed, with an error in a change of 2.7% among films, against a bar of 2% and 22% for predicting no change", "least_change_taken_as_resolved": "4%"}, "mean coordination number": {"bar": "missed, with an error in a change of 13% (15% among films), against a bar of 10% and 69% for predicting no change", "least_change_taken_as_resolved": "17%"}}}, "atoms_in_the_cell": {"Mg": 11, "N": 14, "O": 46, "Si": 28}, "density_g_per_cm3": 2.675, "youngs_modulus_gpa": 118.161, "mean_coordination": 4.256, "mean_bond_length_angstrom": 1.793, "formation_energy_ev_per_atom": -2.499, "static_dielectric_constant": 6.886, "refractive_index": 1.648, "tauc_gap_ev": 5.568, "bulk_modulus_gpa": 83.277, "shear_modulus_gpa": 46.759, "electronic_dielectric_constant": 2.67, "hse06_gap_between_levels_at_gamma_ev": 4.741, "failures": [], "structure_from_the_learned_potential": {"cubic_cell_side_angstrom": 10.743, "positions_angstrom": {"Mg": [[9.145, 4.035, 4.609], [0.252, 1.652, 3.081], [1.757, 0.466, 0.161], [6.807, 10.567, 6.643], [9.493, 9.101, 6.921], [4.14, 9.271, 5.999], [3.827, 6.672, 9.905], [5.932, 4.34, 4.207], [2.247, 8.905, 8.419], [7.886, 2.169, 2.584], [1.443, 9.868, 5.594]], "N": [[0.055, 7.95, 5.463], [2.147, 6.638, 4.04], [2.723, 9.465, 3.956], [6.898, 6.243, 7.431], [10.376, 8.118, 10.653], [8.098, 1.471, 9.634], [0.363, 0.87, 5.156], [9.51, 5.645, 6.425], [6.212, 1.264, 3.206], [9.62, 1.697, 7.045], [6.004, 8.85, 7.225], [4.118, 4.697, 10.253], [3.506, 1.447, 3.933], [4.006, 4.351, 3.79]], "O": [[8.13, 7.798, 5.668], [5.692, 2.367, 10.09], [5.595, 7.629, 5.022], [7.853, 4.213, 2.821], [5.471, 2.657, 5.422], [5.428, 3.851, 7.928], [2.708, 1.147, 9.468], [8.548, 6.515, 1.301], [1.664, 3.627, 10.676], [1.671, 3.609, 3.366], [2.603, 5.368, 1.685], [5.302, 0.002, 5.418], [8.643, 9.377, 8.707], [6.633, 6.464, 3.056], [4.254, 7.583, 2.688], [5.858, 10.455, 9.292], [6.948, 1.717, 7.312], [6.698, 0.322, 0.871], [2.554, 8.113, 6.388], [6.266, 7.649, 9.744], [1.668, 0.641, 2.139], [2.704, 10.443, 7.111], [8.266, 3.845, 7.987], [6.658, 4.984, 9.877], [8.506, 10.42, 5.675], [10.37, 0.108, 10.314], [8.66, 6.527, 9.402], [6.315, 9.194, 2.824], [3.483, 2.862, 1.556], [7.405, 4.445, 5.491], [1.927, 9.424, 10.353], [1.735, 8.034, 1.786], [9.208, 6.104, 3.844], [1.508, 5.752, 6.47], [1.812, 2.176, 7.248], [4.23, 10.535, 1.913], [0.394, 4.528, 8.422], [0.317, 9.287, 8.146], [9.03, 2.067, 4.235], [4.364, 1.546, 7.495], [10.219, 2.726, 9.905], [0.184, 3.604, 5.85], [9.474, 1.702, 1.5], [4.058, 8.402, 8.98], [1.965, 6.887, 10.035], [10.403, 5.275, 0.113]], "Si": [[7.085, 6.373, 9.156], [1.363, 8.056, 0.199], [5.703, 7.787, 3.361], [6.624, 7.585, 6.364], [5.423, 3.925, 9.607], [9.544, 6.647, 0.005], [7.956, 5.009, 6.89], [2.686, 7.996, 3.084], [3.246, 2.946, 3.183], [1.579, 7.116, 5.596], [0.472, 2.058, 6.414], [10.067, 9.394, 9.458], [5.574, 8.892, 8.854], [0.237, 4.899, 6.893], [9.393, 0.975, 5.435], [2.586, 5.156, 3.315], [5.505, 2.521, 7.051], [9.484, 6.943, 5.262], [8.075, 5.818, 2.647], [2.868, 1.103, 7.926], [5.138, 1.295, 4.492], [3.023, 4.155, 0.641], [9.504, 1.466, 10.634], [8.371, 2.21, 8.086], [2.972, 0.092, 2.971], [6.524, 0.949, 10.121], [5.839, 10.683, 2.217], [0.323, 4.102, 9.973]]}}, "structure_relaxed_by_dft": {"cubic_cell_side_angstrom": 10.722, "positions_angstrom": {"Mg": [[9.124, 4.023, 4.578], [0.26, 1.661, 3.065], [1.781, 0.471, 0.168], [6.798, 10.537, 6.64], [9.479, 9.082, 6.906], [4.123, 9.264, 5.98], [3.81, 6.663, 9.915], [5.906, 4.377, 4.213], [2.245, 8.894, 8.394], [7.875, 2.166, 2.587], [1.432, 9.846, 5.59]], "N": [[0.055, 7.951, 5.454], [2.13, 6.628, 4.032], [2.731, 9.438, 3.963], [6.87, 6.225, 7.421], [10.347, 8.116, 10.638], [8.08, 1.467, 9.62], [0.361, 0.871, 5.133], [9.49, 5.658, 6.419], [6.204, 1.246, 3.187], [9.617, 1.668, 7.047], [5.971, 8.818, 7.21], [4.119, 4.693, 10.245], [3.506, 1.437, 3.938], [3.981, 4.341, 3.792]], "O": [[8.091, 7.775, 5.641], [5.68, 2.36, 10.086], [5.564, 7.596, 5.004], [7.871, 4.197, 2.799], [5.477, 2.668, 5.396], [5.442, 3.852, 7.918], [2.727, 1.162, 9.453], [8.505, 6.53, 1.287], [1.653, 3.617, 10.662], [1.648, 3.593, 3.357], [2.589, 5.359, 1.681], [5.304, 10.721, 5.408], [8.619, 9.376, 8.684], [6.606, 6.418, 3.055], [4.24, 7.548, 2.663], [5.833, 10.446, 9.247], [6.954, 1.715, 7.288], [6.691, 0.273, 0.85], [2.555, 8.095, 6.393], [6.259, 7.638, 9.739], [1.67, 0.634, 2.142], [2.707, 10.432, 7.092], [8.275, 3.84, 7.965], [6.665, 4.969, 9.876], [8.489, 10.381, 5.663], [10.364, 0.115, 10.293], [8.652, 6.517, 9.364], [6.318, 9.148, 2.808], [3.481, 2.85, 1.558], [7.398, 4.451, 5.467], [1.92, 9.411, 10.325], [1.721, 8.03, 1.788], [9.195, 6.105, 3.825], [1.505, 5.737, 6.449], [1.817, 2.184, 7.226], [4.225, 10.493, 1.913], [0.389, 4.533, 8.413], [0.319, 9.268, 8.126], [8.984, 2.061, 4.241], [4.372, 1.555, 7.466], [10.181, 2.732, 9.885], [0.161, 3.601, 5.84], [9.456, 1.691, 1.507], [4.041, 8.382, 8.99], [1.944, 6.862, 10.022], [10.367, 5.266, 0.136]], "Si": [[7.072, 6.358, 9.14], [1.353, 8.046, 0.201], [5.683, 7.752, 3.347], [6.592, 7.557, 6.348], [5.42, 3.918, 9.596], [9.518, 6.646, 10.721], [7.944, 5.005, 6.875], [2.679, 7.978, 3.079], [3.238, 2.932, 3.19], [1.575, 7.108, 5.591], [0.475, 2.053, 6.396], [10.048, 9.385, 9.441], [5.556, 8.873, 8.839], [0.227, 4.898, 6.882], [9.372, 0.964, 5.429], [2.566, 5.145, 3.312], [5.517, 2.528, 7.026], [9.464, 6.943, 5.248], [8.062, 5.805, 2.63], [2.879, 1.117, 7.904], [5.144, 1.292, 4.481], [3.018, 4.143, 0.638], [9.483, 1.462, 10.617], [8.376, 2.207, 8.078], [2.973, 0.084, 2.976], [6.508, 0.942, 10.099], [5.84, 10.643, 2.207], [0.316, 4.104, 9.961]]}}, "run_times": ["melt and quench on the learned potential PET-MAD-S 1.6 (with VASP's single points, to correct its pressure), 6 runs (99 to 102 atoms): 2,831 to 7,971 s each on 4 vCPUs (AMD EPYC, Intel Xeon).", "r²SCAN+rVV10 relaxation in VASP, 6 runs (99 to 102 atoms): 210 to 701 s each on 16 vCPUs (AMD EPYC, Intel Xeon).", "r²SCAN response to a field in VASP, 4 runs (99 to 102 atoms): 970 to 1,853 s each on 16 vCPUs (AMD EPYC).", "r²SCAN+rVV10 force constants in VASP, 4 runs (99 to 102 atoms): 534 to 832 s each on 16 vCPUs (AMD EPYC).", "r²SCAN+rVV10 elastic constants in VASP, 6 runs (99 to 102 atoms): 567 to 904 s each on 16 vCPUs (AMD EPYC, Intel Xeon).", "HSE06 levels in VASP, 4 runs (99 to 102 atoms): 84 to 164 s each on 16 vCPUs (AMD EPYC, Intel Xeon).", "r²SCAN optical spectrum in VASP, 4 runs (99 to 102 atoms): 337 to 679 s each on 16 vCPUs (AMD EPYC, Intel Xeon).", "r²SCAN response to a field in VASP (again, by damped steps, as the Born charges had missed their sum rule) (100 atoms): 1,496 s on 16 vCPUs (AMD EPYC)."]}